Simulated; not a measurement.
{"formula": "Gd3GaO6", "space_group": "Cmc2_1", "property": "core-level binding energy in X-ray photoemission", "of": {"line": "O 1s"}, "method": {"name": "HSE06 without the valence electrons' spin–orbit coupling, with a core electron taken out of one atom in a supercell of 40 atoms, and the valence electrons relaxed (ΔSCF)", "program": "dft", "known_error": "In our tests without moments, this calculation in HSE06 missed 25 measured lines of B to Ti by 0.45 eV on average, mostly on the low side."}, "notes": ["The spins were started in the crystal's antiferromagnetic order.", "The hole leaves the supercell charged. The DFT code adds 0.56 eV for its periodic images, with the electrons' permittivity of 4.5 to 4.6 that it gives in PBEsol.", "Counted from the valence band's top, an energy tells as much of that top as of the atom's charge, and a spectrum that is counted from the Fermi level would lie higher.", "The sites of O are numbered as the structure lists them, and a value without a site is the mean over its atoms.", "The energies are the calculation's own, with no measured line to set their scale. In the supercell, the DFT code's search for a lower state of the electrons was off. Satellites, vibrations and surfaces are left out.", "The remaining notes are on the crystal's structure and ground state.", "The gap in r²SCAN is typically 20 to 30% too narrow, by our tests.", "r²SCAN can choose the wrong magnetic order, or give one to a crystal that really has none."], "caution": "The crystal's structure or ground state is in some doubt; see the notes after the results.", "structure": {"cell": {"a": 8.985, "b": 11.263, "c": 5.477}, "sites": [["Gd", "4a", 0, 0.1032, 0], ["Gd", "8b", 0.193, 0.3944, 0.0452], ["Ga", "4a", 0, 0.3074, 0.5777], ["O", "4a", 0, 0.2845, 0.2456], ["O", "4a", 0, 0.4595, 0.7143], ["O", "8b", 0.1562, 0.2375, 0.7508], ["O", "8b", 0.16, 0.0152, 0.2741]], "relaxed_in": "r²SCAN", "starting_structure": "a measured one from the Crystallography Open Database"}, "values": {"binding_energy_from_the_valence_band_top_eV": 526.35, "binding_energy_from_the_valence_band_top_by_site_eV": {"O1": 526.75, "O2": 526.49, "O3": 526.46, "O4": 525.96}, "counted_from": "the valence band's top"}, "ground_state": {"method": "r²SCAN", "program": "dft", "energy_above_hull_meV_per_atom": 0, "magnetic_order": "antiferromagnetic", "kind_of_order_is_decided_in_this_method": false}, "notes_on_the_results": {"notes": ["The same calculation in plain r²SCAN gives a mean of 527.83 eV. Part of that difference is the core's own, and alike in all of the element's crystals.", "The remaining notes are on the crystal's structure and ground state.", "The magnetic order is undecided, since the lowest states are too close to rank with confidence."]}, "run_times": {"this_property": ["HSE06 single point (20 atoms, 16 k-points, spin-polarised): 49 s on 16 vCPUs (AMD EPYC).", "PBEsol DFPT permittivity and Born charges with their ground state (20 atoms, 48 k-points, further k-points of its own for the field's response, spin-polarised): 65 s on 16 vCPUs (AMD EPYC).", "pydefect, image-charge correction: 2 s on 4 vCPUs (AMD EPYC).", "HSE06 ΔSCF core-level binding energy from a ground state and a core-hole run, 4 runs (40 atoms, 2×2×2 k-mesh, spin-polarised): 21 to 32 min each on 16 vCPUs (AMD EPYC), summing to 1.8 h.", "r²SCAN single point (20 atoms, 16 k-points, spin-polarised): 25 s on 4 vCPUs (AMD EPYC).", "r²SCAN ΔSCF core-level binding energy from a ground state and a core-hole run, 4 runs (40 atoms, 2×2×2 k-mesh, spin-polarised): 58 to 88 s each on 16 vCPUs (AMD EPYC), summing to 4.7 min.", "Together these used 30 vCPU-hours."]}}